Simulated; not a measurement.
{"defect": "a vacancy of O", "place": "3.1 Å into the amorphous SiO₂ from interface 1, relaxed Si₀.₂₅Ge₀.₇₅(001) under SiO₂", "stack": "SiO₂ on relaxed Si₀.₂₅Ge₀.₇₅(001)", "series": ["the O vacancy in a stack of SiO₂ on relaxed Si₀.₂₅Ge₀.₇₅(001), by its depth at interface 1, relaxed Si₀.₂₅Ge₀.₇₅(001) under SiO₂", "the vacancy at site 190 in a stack of SiO₂ on relaxed Si₀.₅Ge₀.₅(001), and in stacks of the same bonding, by the channel's share of Ge"], "model": "The clean cell has 212 atoms and is 11.2 × 11.2 Å in the plane. It repeats 18 Å of Si₀.₂₅Ge₀.₇₅ and 12 Å of amorphous SiO₂, with no vacuum. In the plane the Si₀.₂₅Ge₀.₇₅ has r²SCAN's lattice constant (a = 5.611 Å). The alloy is ordered, but its atoms that bond to the film's anions are all Si, and those that bear H are Ge. Its band edges are those of a 16-atom cell of another order, which in r²SCAN lay within 0.06 eV (about 10% of the gap) of the mean of six random 64-atom ones. The film is one small, fully bonded network of about 2.2 g/cm³, which stands in for the glass. The channel's atoms with one, two and three bonds to O number 5, 2 and 1 at interface 1, and 4, 3 and 2 at interface 2. The cell has the bonds of a model of SiO₂ on relaxed Si₀.₅Ge₀.₅(001). That is one of 48 networks that were annealed by switching bonds under a model of springs, with four H atoms on chosen sorts of site. The learned potential PET-MAD relaxed the lowest, and r²SCAN chose among eight for a low energy, a clean gap, a small field in the channel and a usual density. The cell was aged until 47 anneals and pushes with PET-MAD proposed nothing that r²SCAN put 0.01 eV lower. r²SCAN then relaxed its atoms and its period. A real interface has many local structures, and this is only one. The alloy's order has two planes of pure Ge and two of half Ge in turn, which a trend with depth will follow.", "method": "Plane-wave PAW DFT in our DFT code, with waves that fade out about a cutoff of 510 eV and end at 561, the one k-point (¼, ¼, ¼) and 0.01 eV of Gaussian smearing. The meta-GGA r²SCAN and the screened hybrid HSE06 each relaxed all the atoms, at a fixed lattice. The learned potential PET-MAD, which knows no charge, relaxed 48 starts near this site and proposed 12 forms. Rough neutral single points, and then the relaxed states' orbitals, suggested which charges could be stable with the Fermi level between about -1.6 and 2.5 eV on HSE06's scale below. No charge past ±4 was tried, nor past ±2 in a cell that differs from the clean one only by an O atom or an added H. r²SCAN relaxed the likeliest forms, and some that were built by rule, with the charge +2, +1, 0 or −2. In each charge that it held, it also relaxed any new form among the lowest two that another learned potential found from those forms and 32 or more distortions. That search had two rounds, whose starts and forms are counted together, repeats included. The second had more and other distortions, and handed up to twice as many forms to r²SCAN. In the end, in the model of the images, one Gaussian and its dipole were replaced, unless that gave a lower energy, by three Gaussian charges of either sign, at the defect's centre and 4 Å above and below it, which add up to its own and are fitted to the far atoms' potential. The forms were then ranked again. HSE06 relaxed the lowest of them and further starts, with the charge +2, +1 or 0. Each charge's lowest state was then solved again, in every functional, with a free spin and a search for lower electronic states. A charge counts only if it stays at the defect. Its periodic images are removed by this study's own solution of Komsa and Pasquarello's model, with a Gaussian charge and a fitted dipole between layers of calculated permittivity, lined up at the far atoms. As a check, HSE06 relaxed each state again in a cell of twice the area, without that search. A layer's band edges are calculated apart, in the same functional on a k-mesh, and lined up by the potential at its inner atoms. They are the bulk material's, and lack a thin layer's confinement, though a monolayer's are those of the lone sheet. A crystal's have r²SCAN's shift from spin–orbit coupling, which nothing else has, and a glass's lie in the tails of its bands. No energy has vibrations or temperature.", "known_errors": "Against 10 measured levels of dangling bonds at Si and SiC under SiO₂, HSE06 was 0.58 eV off on average (28% of the gap). That failed our check, as it did no better between like cases than predicting no change. On Si its +1/0 levels were on average 0.31 eV too low (28%), and its 0/−1 levels 0.13 eV too high (12%). On SiC those of a C adatom over a second-layer C, which may not be the measured centre, were 2.01 eV too high (62%). Against 46 measured levels of main-group defects in bulk crystals, placed in the middle of such stacks' channels, HSE06 gave a value for 43, and was 0.13 eV off on average (7% of the gap). That missed our marks, but beat predicting no change between like cases. Against 24 measured levels of transition metals placed likewise, HSE06 was 0.18 eV off on average (13% of the gap). That passed our check. Against 9 measured levels in insulators, which are less surely assigned, HSE06 gave a value for 7, and was 0.54 eV off on average (8% of the insulator's calculated gap), mostly too low. That missed our marks, but beat predicting no change between like cases. Against 36 measured valence offsets at insulators, HSE06 was 0.73 eV off on average (36% of their size), mostly too low. That missed our marks, but beat predicting no change between like cases. HSE06's isotropic hyperfine couplings were a median of 22% from 9 measured ones. That missed our marks, but beat predicting no change between like cases. This stack's HSE06 barrier for electrons from Si₀.₂₅Ge₀.₇₅ into amorphous SiO₂, as a mean over its interfaces, is 0.81 eV (26%) under one laboratory's measurement. A 4×4 k-mesh moved r²SCAN's formation energies of seven defects by up to 0.03 eV (about 1%) in a stack on Si that is 12 Å wide, and a Si vacancy's by 0.18 eV (about 5%) in one of 11 Å. The search for forms had one round unless the method says two, and it can miss a lower one, above all in a glass. After one round, a harder search put some charge over 0.1 eV lower in r²SCAN in 18 of 70 random defects, by 0.55 eV on average (19% of those formation energies) and up to 1.3. After two, a third round did so in 8 of 50 others, by 0.47 eV on average (23% of those formation energies) and up to 1.0. A state with fewer than two unpaired electrons had our DFT code's light search for lower electronic states, and its standard one lowered none of 180 such states. In 139 defects, VASP's r²SCAN levels on the same structures differed by 0.02 eV on average (0.8% of the first layer's HSE06 gap).", "notes": ["The defect may have further levels in its own layer's wider gap, since a charge whose orbital lies in the bands of Si₀.₂₅Ge₀.₇₅ can't be kept on it here.", "At a level outside the gap of Si₀.₂₅Ge₀.₇₅, one of the two charges would in time give its carrier to those bands. It stays at the defect here, since this thin cell's gap is wider or its own atoms hold it."], "conventions": "Edges, levels and orbitals count from each functional's own valence edge of Si₀.₂₅Ge₀.₇₅, where that layer comes nearest to the defect. A formation energy has the Fermi level there, and exchanges atoms with O₂ molecules. Atoms keep their numbers in the clean stack. The near atoms' places count from the defect's centre, with z across the layers. Each is at its periodic image nearest that, so a bond may cross the cell's edge. An IAO charge is an atom's charge in our DFT code's intrinsic atomic orbitals. A distortion includes any shift of whole layers against each other, which so small a cell can exaggerate.", "the_site_in_the_clean_stack_in_HSE06": {"atoms": [{"atom": "O190", "bonds_angstrom": ["Si 1.610", "Si 1.611"], "bond_angles_degrees": [149.1], "iao_charge": -0.91}], "distances_between_its_neighbours_angstrom": [3.1]}, "band_edges_eV": {"HSE06": {"Si₀.₂₅Ge₀.₇₅": {"valence": 0.0, "conduction": 0.83}, "amorphous SiO₂": {"valence": -4.35, "conduction": 3.12}}, "HISS": {"Si₀.₂₅Ge₀.₇₅": {"valence": 0.0, "conduction": 1.11}, "amorphous SiO₂": {"valence": -4.91, "conduction": 3.63}}, "TASK": {"Si₀.₂₅Ge₀.₇₅": {"valence": 0.0, "conduction": 0.82}, "amorphous SiO₂": {"valence": -4.1, "conduction": 4.4}}, "r²SCAN": {"Si₀.₂₅Ge₀.₇₅": {"valence": 0.0, "conduction": 0.48}, "amorphous SiO₂": {"valence": -3.71, "conduction": 2.65}}, "G₀W₀ from HSE06, in the bulk crystal, on HSE06's scale, with no like correction to the defect's levels": {"known_error": "G₀W₀'s edges aren't shown to be better than the hybrids'. It has no vertex terms or vibrations, its gap of Si is 1.41 eV, or 26% over the 1.12 measured at room temperature, and a start from r²SCAN made seven crystals' gaps 6 to 15% narrower.", "Si₀.₂₅Ge₀.₇₅": {"valence": -0.53, "conduction": 0.48}}}, "lowest held charges as the Fermi level rises through the gap of Si₀.₂₅Ge₀.₇₅": {"HSE06": ["0"], "HISS": ["0"], "TASK": ["0"], "r²SCAN": ["0"]}, "charge_transition_levels": [{"charges": "+2/+1", "eV": {"HSE06": -0.84, "HISS": -0.72, "TASK": -1.16, "r²SCAN": -1.14}, "against Si₀.₂₅Ge₀.₇₅": {"under the valence edge": ["HSE06", "HISS", "TASK", "r²SCAN"]}, "in_HSE06": {"both_charges_can_be_the_lowest": false, "mass_weighted_distortion_angstrom_root_u": 3.9, "from the edges of Si₀.₂₅Ge₀.₇₅, eV": {"over_valence": -0.84, "under_conduction": 1.67}, "from the edges of amorphous SiO₂, eV": {"over_valence": 3.51, "under_conduction": 3.96}, "eV in a cell of twice the area": -0.85}}, {"charges": "+2/0", "eV": {"HSE06": -1.78, "HISS": -1.67, "TASK": -2.03, "r²SCAN": -2.0}, "against Si₀.₂₅Ge₀.₇₅": {"under the valence edge": ["HSE06", "HISS", "TASK", "r²SCAN"]}, "in_HSE06": {"both_charges_can_be_the_lowest": true, "mass_weighted_distortion_angstrom_root_u": 13.4, "note": "The two charges differ in their bonds, so the distortion and any relaxation energy include that rebonding, which may have a barrier.", "from the edges of Si₀.₂₅Ge₀.₇₅, eV": {"over_valence": -1.78, "under_conduction": 2.61}, "from the edges of amorphous SiO₂, eV": {"over_valence": 2.57, "under_conduction": 4.9}, "eV in a cell of twice the area": -1.85}}, {"charges": "+1/0", "eV": {"HSE06": -2.72, "HISS": -2.62, "TASK": -2.9, "r²SCAN": -2.86}, "against Si₀.₂₅Ge₀.₇₅": {"under the valence edge": ["HSE06", "HISS", "TASK", "r²SCAN"]}, "in_HSE06": {"both_charges_can_be_the_lowest": false, "mass_weighted_distortion_angstrom_root_u": 11.8, "note": "The two charges differ in their bonds, so the distortion and any relaxation energy include that rebonding, which may have a barrier.", "from the edges of Si₀.₂₅Ge₀.₇₅, eV": {"over_valence": -2.72, "under_conduction": 3.55}, "from the edges of amorphous SiO₂, eV": {"over_valence": 1.63, "under_conduction": 5.84}, "eV in a cell of twice the area": -2.85}}], "U = E(q+1) + E(q−1) − 2E(q), in eV, by q": {"+1": {"HSE06": -1.88, "HISS": -1.9, "TASK": -1.74, "r²SCAN": -1.72}}, "charge_states": [{"charge": "+2", "formation_energy_eV": {"HSE06": 9.16, "HISS": 9.41, "r²SCAN": 9.78}, "in_HSE06": {"net_spin_moment_mu_B": 0, "atoms": [{"atom": "Si113", "bonds_angstrom": {"O158": 1.6, "O209": 1.618, "O182": 1.619, "Ge91": 2.566}, "bond_angles_degrees": [102.4, 106.0, 107.7, 112.1, 113.4, 115.2], "iao_charge": 1.56, "iao_charge_in_the_clean_stack": 1.83}, {"atom": "Si134", "bonds_angstrom": {"O153": 1.551, "O184": 1.553, "O174": 1.562}, "bond_angles_degrees": [115.8, 121.2, 122.9], "iao_charge": 1.93, "iao_charge_in_the_clean_stack": 1.85}], "distances_across_the_defect_angstrom": {"Si113–Si134": 4.8}, "new_bonds_angstrom": {"Ge91–Si113": 2.57}, "largest_move_of_a_host_atom_angstrom": {"within 5 Å": 1.39, "beyond": 0.83}, "localised_orbitals": [{"eV": 1.09, "spin": "both", "filling": 0.0, "share_on_the_near_atoms": 0.82, "largest_shares": {"Si134": 0.4, "O153": 0.1, "O184": 0.1, "O174": 0.1}}], "included_correction_for_periodic_images_eV": 0.48, "near_atoms_angstrom": {"O184": [-1.2, 0.55, 1.37], "Si134": [-0.29, -0.55, 1.98], "O188": [2.06, -1.62, -0.42], "O153": [1.15, -0.22, 2.47], "O209": [-1.86, -0.74, -1.99], "O182": [0.43, 0.41, -2.79], "Si113": [-0.47, -0.93, -2.81], "O174": [-0.92, -1.97, 2.09], "O158": [0.28, -2.21, -2.2], "Si129": [-2.11, 1.84, 1.86], "O185": [3.42, 0.48, -0.17], "Si133": [1.81, -2.47, -1.77], "O196": [-1.87, 2.97, 0.77], "Si114": [3.45, -1.07, 0.19], "O203": [2.5, 2.7, 0.81], "Si135": [2.55, -0.9, 3.08], "Si99": [0.23, 0.87, -4.41], "Ge91": [-0.75, -1.39, -5.32]}}, "change of HSE06's formation energy in a cell of twice the area, eV": 0.11}, {"charge": "+1", "formation_energy_eV": {"HSE06": 8.33, "HISS": 8.69, "r²SCAN": 8.63}, "in_HSE06": {"net_spin_moment_mu_B": 1, "atoms": [{"atom": "Si113", "bonds_angstrom": {"O158": 1.588, "O209": 1.608, "O182": 1.613, "Ge91": 2.624}, "bond_angles_degrees": [101.1, 103.2, 110.0, 112.5, 114.3, 114.9], "iao_charge": 1.6, "iao_charge_in_the_clean_stack": 1.83}, {"atom": "Si134", "bonds_angstrom": {"O184": 1.615, "O174": 1.626, "O153": 1.639}, "bond_angles_degrees": [105.8, 110.2, 111.4], "iao_charge": 1.41, "iao_charge_in_the_clean_stack": 1.85}], "distances_across_the_defect_angstrom": {"Si113–Si134": 4.22}, "new_bonds_angstrom": {"Ge91–Si113": 2.62}, "largest_move_of_a_host_atom_angstrom": {"within 5 Å": 1.31, "beyond": 0.71}, "hirshfeld_spins": {"Si134": 0.67}, "hyperfine_couplings_MHz": [{"atom": "Si134", "isotope": "Si-29", "isotropic": -1226.8, "principal_values": [-1345.4, -1167.8, -1167.3]}, {"atom": "O184", "isotope": "O-17", "isotropic": -101.7, "principal_values": [-118.4, -94.0, -92.8]}, {"atom": "O174", "isotope": "O-17", "isotropic": -102.0, "principal_values": [-115.9, -95.6, -94.5]}, {"atom": "O153", "isotope": "O-17", "isotropic": -66.8, "principal_values": [-90.6, -55.5, -54.4]}], "localised_orbitals": [{"eV": -1.56, "spin": "up", "filling": 1.0, "share_on_the_near_atoms": 0.35, "largest_shares": {"Si134": 0.22, "O153": 0.04}}, {"eV": -1.54, "spin": "up", "filling": 1.0, "share_on_the_near_atoms": 0.6, "largest_shares": {"Si134": 0.38, "O153": 0.06}}], "included_correction_for_periodic_images_eV": 0.01, "near_atoms_angstrom": {"Si134": [-0.2, -0.67, 1.47], "O184": [-1.32, 0.5, 1.43], "O153": [1.03, -0.27, 2.47], "O188": [2.16, -1.72, -0.44], "O209": [-1.87, -0.71, -1.99], "O182": [0.44, 0.46, -2.78], "Si113": [-0.46, -0.88, -2.74], "O174": [-0.97, -1.99, 2.01], "O158": [0.29, -2.17, -2.19], "Si129": [-2.12, 1.8, 1.89], "O185": [3.38, 0.47, -0.22], "Si133": [1.83, -2.48, -1.79], "O196": [-1.87, 2.95, 0.8], "Si114": [3.47, -1.07, 0.21], "O203": [2.48, 2.7, 0.77], "Si135": [2.43, -0.87, 3.05], "Si99": [0.23, 0.87, -4.41], "Ge91": [-0.73, -1.38, -5.3]}}, "change of HSE06's formation energy in a cell of twice the area, eV": 0.1}, {"charge": "0", "formation_energy_eV": {"HSE06": 5.61, "HISS": 6.08, "r²SCAN": 5.77}, "in_HSE06": {"net_spin_moment_mu_B": 0, "atoms": [{"atom": "Si113", "bonds_angstrom": {"O209": 1.626, "O158": 1.637, "O182": 1.65, "Si134": 2.457}, "bond_angles_degrees": [101.3, 103.4, 104.3, 108.1, 111.8, 126.2], "iao_charge": 1.37, "iao_charge_in_the_clean_stack": 1.83}, {"atom": "Si134", "bonds_angstrom": {"O184": 1.611, "O174": 1.637, "O153": 1.641, "Si113": 2.457}, "bond_angles_degrees": [100.1, 105.5, 105.6, 109.2, 109.3, 125.6], "iao_charge": 1.42, "iao_charge_in_the_clean_stack": 1.85}], "distances_across_the_defect_angstrom": {"Si113–Si134": 2.46}, "new_bonds_angstrom": {"Si113–Si134": 2.46}, "largest_move_of_a_host_atom_angstrom": {"within 5 Å": 0.84, "beyond": 0.52}, "included_correction_for_periodic_images_eV": 0.0, "near_atoms_angstrom": {"Si134": [-0.21, -0.48, 1.16], "Si113": [-0.31, -0.65, -1.29], "O184": [-1.16, 0.8, 1.4], "O153": [1.16, -0.31, 2.05], "O182": [0.35, 0.41, -2.36], "O209": [-1.92, -0.68, -1.53], "O174": [-1.0, -1.75, 1.82], "O158": [0.21, -2.11, -1.82], "O188": [2.28, -1.92, -0.38], "O185": [3.36, 0.39, -0.21], "Si129": [-2.17, 1.91, 1.92], "Si133": [1.74, -2.58, -1.74], "O203": [2.46, 2.64, 0.77], "Si114": [3.57, -1.15, 0.18], "Si135": [2.44, -0.88, 2.89], "O196": [-2.07, 3.15, 0.92], "Si99": [0.17, 0.6, -4.03]}}, "change of HSE06's formation energy in a cell of twice the area, eV": -0.03}], "to_add_to_HSE06's_formation_energies_eV": {"with O from amorphous SiO₂ that is in equilibrium with the element Si": -4.29}, "charges_tried_and_not_held": {"r²SCAN": {"−2": "an electron lay in the stack's own empty states, wholly or in part"}}, "agreement_of_the_functionals": {"formation_energies_of_one_sign": "3 of 3"}, "run_times": ["r²SCAN relaxation in our DFT code, 14 runs (211 to 212 atoms): 55 to 1,608 s each on 16 vCPUs (AMD EPYC, AMD EPYC 9755, Intel Xeon).", "search of the defect's forms with the learned potential PET-MAD, 2 runs (211 atoms): 312 to 376 s each on 16 vCPUs (AMD EPYC).", "r²SCAN single point with a search for lower states in our DFT code, 4 runs (211 to 212 atoms): 140 to 247 s each on 16 vCPUs (AMD EPYC).", "r²SCAN rough single points on the proposed forms in our DFT code, 2 runs (211 atoms): 52 to 104 s each on 16 vCPUs (AMD EPYC).", "relaxations with a learned potential, and not DFT, 6 runs (211 atoms): 5 to 14 s each on one shared H100.", "HSE06 relaxation in our DFT code, 3 runs (211 to 212 atoms): 328 to 453 s each on 16 vCPUs (AMD EPYC, Intel Xeon, Intel Xeon 6975P-C).", "HSE06 single point with a search for lower states in our DFT code (212 atoms): 38 s on one H200.", "HSE06 relaxation in our DFT code (211 atoms): 583 s on 32 vCPUs (AMD EPYC).", "HSE06 single point with a search for lower states in our DFT code, 3 runs (211 atoms): 781 to 967 s each on 32 vCPUs (AMD EPYC, Intel Xeon).", "HISS single point with a search for lower states in our DFT code, 3 runs (211 atoms): 858 to 1,439 s each on 32 vCPUs (AMD EPYC, Intel Xeon).", "HISS single point with a search for lower states in our DFT code (212 atoms): 64 s on one H100.", "TASK single point with a search for lower states in our DFT code, 4 runs (211 to 212 atoms): 139 to 838 s each on 16 vCPUs (AMD EPYC, Intel Xeon).", "HSE06 relaxation in our DFT code (424 atoms): 44 s on one H200.", "HSE06 relaxation in our DFT code, 3 runs (423 atoms): 48 to 122 s each on one H100."]}